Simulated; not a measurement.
{"formula": "CdSe", "space_group": "P6_3mc", "property": "band gap", "method": {"name": "HSE06, without phonons or spin–orbit coupling, but for the values that name the coupling", "program": "dft", "known_error": "In our tests on 150 semiconductors to which it gave 1 to 4 eV, HSE06 missed the measured gap by 0.3 eV on average, and was up to about 1 eV too narrow in ionic ones."}, "notes": ["The change that spin–orbit coupling makes to the gap is from HSE06 made self-consistent with it.", "In our tests on 16 gaps under 4 eV, HSE06 with the coupling was 0.2 eV narrower than measured on average, and it can be 1 eV narrower in an ionic crystal.", "The remaining notes are on the crystal's structure and ground state.", "A crystal with this formula and space group has been made, but this one began from another, predicted structure, and needn't have the same arrangement of atoms."], "structure": {"cell": {"a": 4.316, "c": 14.088}, "sites": [["Cd", "2a", 0, 0, 0], ["Cd", "2b", "1/3", "2/3", 0.2502], ["Se", "2a", 0, 0, 0.1876], ["Se", "2b", "1/3", "2/3", 0.4379]], "relaxed_in": "r²SCAN+rVV10", "starting_structure": "a calculated one from the Open Quantum Materials Database"}, "values": {"band_gap_eV": 1.55, "gap_type": "direct", "valence_top_at": "Γ", "conduction_bottom_at": "Γ", "least_direct_gap_eV": 1.55, "band_gap_with_spin_orbit_eV": 1.41, "least_direct_gap_with_spin_orbit_eV": 1.41}, "measured": ["Measured on CdSe (hexagonal, P63mc): band gap 1.8 eV.", "Measured on CdSe (wurtzite, P63mc): band gap 1.75 eV (298 K).", "Measured on CdSe (hexagonal, P63mc): band gap 1.74 eV.", "Measured on CdSe (α, P63mc): band gap 1.74 eV (298 K).", "Measured on CdSe (phase not stated): band gap 1.8 eV (300 K, direct; wurtzite or zinc blende not distinguished)."], "ground_state": {"method": "r²SCAN+rVV10", "program": "dft", "energy_above_hull_meV_per_atom": 0, "band_gap_eV": 1.05, "magnetic_order": "none"}, "run_times": {"this_property": ["HSE06 single point, 2 runs (8 atoms): 21 s (72 k-points) and 26 s (98 k-points) on 16 vCPUs (AMD EPYC).", "r²SCAN+SOC single point with band energies (8 atoms, 50 k-points, with a search for the band edges): 44 s on 16 vCPUs (AMD EPYC).", "HSE06+SOC single point (8 atoms, 72 k-points): 3.5 min on 16 vCPUs (AMD EPYC).", "r²SCAN single point, 2 runs (8 atoms): 9 s (54 k-points) and 9 s (243 k-points) on 4 vCPUs (AMD EPYC).", "r²SCAN single point with band energies, 2 runs (8 atoms, 54 k-points): 13 s (bands at 3 k-points) and 26 s (bands at 46 k-points) on 4 vCPUs (AMD EPYC).", "Together these used 85 vCPU-minutes."]}}